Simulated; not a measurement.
{"formula": "BiTeSe3", "space_group": "P2_1/m", "property": "surface energy and work function", "of": {"face": "(1 0 2)", "termination": "Te, with BiSe at 0.52 Å beneath it as cut"}, "method": {"name": "r²SCAN+rVV10 on a slab", "program": "dft", "known_error": "In our r²SCAN tests, work functions were 0.2 eV too low on average and up to 0.7 (37 faces of 16 crystals), and five elements' mean surface energies within 21% of measurement; compounds' are untested."}, "notes": ["The surface stress is rough: in our test on one face of a metal, it went from 0.8 to 1.9 N/m with the mesh and the thickness.", "The slab is bare and stoichiometric. A learned potential (PET-OMat) chose its cut and starting positions, from which r²SCAN+rVV10 relaxed it, with its middle held. A reconstruction may have been missed, and no other thickness was tried.", "The values leave out spin–orbit coupling."], "caution": "Some of these results are doubtful; see the notes after them.", "values": {"surface_energy_J_per_m2": null, "work_function_eV": 4.85, "tensile_surface_stress_averaged_over_directions_N_per_m": 0.7, "outer_atoms_move_out_from_slab_middle_A": {"Te": -0.85}}, "structure": {"cell": {"a": 6.873, "b": 4.35, "c": 10.546, "beta": 99.24}, "sites": [["Bi", "2e", 0.2367, 0.25, 0.488], ["Te", "2e", 0.3842, 0.25, 0.8508], ["Se", "2e", 0.5661, 0.25, 0.3326], ["Se", "2e", 0.7227, 0.25, 0.9726], ["Se", "2e", 0.951, 0.25, 0.6608]], "relaxed_in": "r²SCAN+rVV10", "starting_structure": "a calculated one from the Alexandria database", "slab": {"atoms": 30, "thickness_A": 11.5, "surface_cell": {"a": 4.35, "b": 18.62, "gamma": 90.0}}}, "ground_state": {"method": "r²SCAN+rVV10", "program": "dft", "energy_above_hull_meV_per_atom": 127, "magnetic_order": "none"}, "notes_on_the_results": {"notes": ["Relaxed in a learned potential, the crystal would itself distort in this face's cell. That may have lowered the surface energy by up to 0.03 J/m², so it isn't given as a value. The slab's free planes may have distorted too, so its other values are less sure.", "Relaxing forms new Te–Se bonds of 2.43 Å in place of severed ones.", "It moves Te atoms by up to 2.0 Å, so the values are of a face that has rearranged, and may no longer end as it was cut.", "The atoms of so soft a crystal can stay where the learned potential left them, with forces under the limit, so the outer atoms' moves are unsure.", "The cut breaks 4.9 Bi–Se (2.87 Å) and 4.9 Te–Se (2.97 Å) bonds per nm², besides 2.5 Te–Se (3.31 Å) contacts, for the two new faces together."]}, "run_times": {"this_property": ["The learned potential PET-OMat, first guess at the structure, which DFT may not use (10 atoms): 7 s on 4 vCPUs (Intel Xeon).", "The learned potential PET-OMat, screening and relaxations of candidate slabs, 2 runs (at most 112 atoms): 2.9 min (1 face) and 9.8 min (15 faces) on 16 vCPUs (AMD EPYC).", "r²SCAN+rVV10 relaxation in a fixed cell (30 atoms, 18 k-points, cell with vacuum, 9 steps): 65 s on 16 vCPUs (AMD EPYC).", "r²SCAN+rVV10 single point, 2 runs: 23 s (10 atoms, 663 k-points) and 36 s (30 atoms, 39 k-points, cell with vacuum) on 16 vCPUs (AMD EPYC).", "Together these used 3.9 vCPU-hours."]}}